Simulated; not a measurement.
{"formula": "RbLiMoO4", "space_group": "Cc", "property": "point defect", "of": {"defect": "Li vacancy"}, "method": {"name": "HSE06 supercell at one k-point, with the atoms held where r²SCAN left them after a search in PBEsol, and corrected for its size", "program": "VASP 6.6.1, with our DFT code for the band gap and the permittivities, and pydefect 0.10.1 for the correction", "known_error": "This sort of defect wasn't checked systematically, but donors' levels deeper than 0.1 eV were 0.3 eV from measured ones on average, and anion vacancies' 0.5 eV; it binds localised holes less deeply than our study in r²SCAN, by up to 2 eV in the widest gaps."}, "notes": ["Charges from +3 to −1 were calculated, in a supercell of 56 atoms whose images lie 11.2 Å apart. There, at one mean-value k-point, away from Γ, VASP relaxed 13 defect structures with PBEsol, and then, with r²SCAN, the best at each charge that the defect held. A relaxation stops, often at its first step in the second functional, once it is predicted to gain under 4 meV more in the first or 8 meV in the second, and that gain is counted. One that runs out of steps may have up to 50 meV left. The size correction (after Kumagai and Oba) uses a static permittivity of 4.9 to 5.7 by axis.", "Only the nearest neighbours are listed, so longer bonds may be left out.", "In such a compound of Mo, HSE06's gap may be too wide as well as too narrow, and the levels' depths err with it.", "The remaining notes are on the crystal's structure and ground state.", "In a wide-gap oxide of Ti, V, Nb, Ta, Mo or W, the gap in r²SCAN is typically 0 to 15% below the measured edge of absorption, by our tests."], "caution": "Some of these results are doubtful; see the notes after them.", "structure": {"cell": {"a": 9.717, "b": 5.668, "c": 10.034, "beta": 111.07}, "sites": [["Rb", "4a", 0, 0.2187, 0], ["Li", "4a", 0.1194, 0.2407, 0.3708], ["Mo", "4a", 0.2444, 0.2499, 0.7468], ["O", "4a", 0.1152, 0.0594, 0.7783], ["O", "4a", 0.2022, 0.4546, 0.2739], ["O", "4a", 0.236, 0.2118, 0.5693], ["O", "4a", 0.4243, 0.1851, 0.8661]], "relaxed_in": "r²SCAN", "starting_structure": "a calculated one from the Materials Project"}, "values": {"host_band_gap_eV": 6.14, "stable_charges": [1, -1], "transition_levels": [{"charges": "+1/-1", "above_valence_band_eV": 1.27, "below_conduction_band_eV": 4.87}]}, "ground_state": {"method": "r²SCAN", "program": "our DFT code", "energy_above_hull_meV_per_atom": 0, "magnetic_order": "none"}, "notes_on_the_results": {"notes": ["VASP then ran HSE06 on three of the defect's structures and on the perfect cell, with the atoms held. Those are the states that were stable in r²SCAN or might become so, and the hybrid hasn't tested any other charge. The valence-band top is the perfect cell's highest level, moved by r²SCAN's step from its k-point to the true top, and the gap of 6.1 eV is HSE06's by our DFT code.", "As the Fermi level rises through the gap, the defect's charge goes from +1 to −1. (+1/−1) lies 1.27 eV above the valence-band top and 4.87 eV below the conduction-band bottom. It takes more than one electron at once (negative U), and there the charge 0 lies 0.41 eV higher.", "Counting from the valence-band top, the study from r²SCAN's energies, in the same gap, has (+1/0) unsettled at 0.68 eV; (0/−1) at 1.70 eV. That study's energy at a charge of 0 isn't plain r²SCAN's, whose self-interaction tends to spread a carrier. The trapped hole's energy is taken from its orbital, as calculated in the same structure without that carrier.", "At a charge of −1, its 4 nearest O (at first 1.90 to 1.93 Å away) move about 0.25 Å outwards. At a charge of +1, one O atom nearby moves 1.3 Å, and then has 1 O at 1.48 Å, while 3 other O atoms move 1.0 to 1.2 Å.", "At a charge of 0, HSE06 leaves a force of 1.4 eV/Å, net of any in the perfect cell, on an atom of a localised state that misses being stable by 0.41 eV, so that state might gain up to some tenths of an eV by relaxing. With self-interaction taken out, the study in r²SCAN traps a hole 1.70 eV from the valence-band top, at a charge of 0. Methods can differ by half an eV or more on such a carrier, even on one structure."]}, "run_times": {"this_property": ["Our DFT code, r²SCAN single point (14 atoms, 32 k-points): 12 s on 4 vCPUs (Intel Xeon).", "Our DFT code, HSE06 single point with band energies (14 atoms, 24 k-points, bands at 2 k-points): 59 s on 16 vCPUs (Intel Xeon).", "Our DFT code, r²SCAN single point with band energies (14 atoms, 75 k-points, bands at 4 k-points): 20 s on 4 vCPUs (Intel Xeon).", "Our DFT code, r²SCAN DFPT Γ-point phonons, permittivity and Born charges with their ground state (14 atoms, 32 k-points, further k-points of its own for the field's response): 32 s on 16 vCPUs (AMD EPYC).", "pydefect, finite-size charge corrections, 23 runs: 1 to 4 s each on 4 vCPUs (AMD EPYC), summing to 58 s.", "Its runs, timed or not, include those on the perfect crystal, and the semilocal search for the defect's structures."]}}